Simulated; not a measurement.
{"formula": "Tl3BiSn2Te6", "space_group": "C2/m", "property": "Bader charges", "method": {"name": "r²SCAN+rVV10, with Bader's analysis of the density", "program": "our DFT code", "known_error": "In our tests on over 100 crystals, our DFT code's and VASP's mean charges of an element differed by 0.01 e in the median, and by about 0.3 e at most, in perchlorates, where our DFT code's match a calculation with all the electrons."}, "notes": ["A Bader charge is not an oxidation state: in a salt it's usually smaller, and in an alloy it also counts how the atoms share the space.", "Our own script averages the atoms' charges, and gives any maximum of the density on a bond between two like atoms of a non-metal or metalloid to those atoms.", "Electrons between the atoms, as in an electride, count as an atom's unless the density has a maximum there.", "The values leave out spin–orbit coupling."], "structure": {"cell": {"a": 20.132, "b": 4.41, "c": 9.36, "beta": 107.56}, "sites": [["Tl", "2a", 0, 0, 0], ["Tl", "4i", 0.3357, 0, 0.6663], ["Bi", "2c", 0, 0, 0.5], ["Sn", "4i", 0.3305, 0, 0.1623], ["Te", "4i", 0.1644, 0, 0.6029], ["Te", "4i", 0.1711, 0, 0.0708], ["Te", "4i", 0.4912, 0, 0.2573]], "relaxed_in": "r²SCAN+rVV10", "starting_structure": "a calculated one from the Alexandria database"}, "values": {"mean_charges_e": {"Tl": 0.42, "Bi": 0.8, "Sn": 0.77, "Te": -0.6}, "mean_basin_volumes_Å3": {"Tl": 30.3, "Bi": 26.9, "Sn": 23.9, "Te": 38.4}}, "ground_state": {"method": "r²SCAN+rVV10", "program": "our DFT code", "energy_above_hull_meV_per_atom": 22, "magnetic_order": "none"}, "run_times": {"this_property": ["Our DFT code, r²SCAN+rVV10 single point with Bader charges (12 atoms, 240 k-points): 33 s on 16 vCPUs (Intel Xeon)."]}}